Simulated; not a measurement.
{"formula": "La2IrZn3Ge4", "space_group": "P-4m2", "property": "optical response and colour of a metal", "method": {"name": "r²SCAN", "program": "dft", "known_error": "In our tests on 21 metals, its reflectance near 633 nm missed the measured one by 4 percentage points in the median, but by 19 to 28 in copper, TiN and AuAl₂, and in an earlier test by 38 in VN."}, "notes": ["The spectrum is that of independent particles, without local fields or spin–orbit coupling. The free electrons' damping isn't calculated, but taken as 0.1 eV. The transitions between bands are smeared by 0.1 eV, and their lifetimes, which would smooth peaks and dips, are left out.", "A reflectance is a flat surface's at normal incidence, and the colour is that of its mirror reflection in daylight. They and ε are means over polarisations. The film is free-standing and has that mean ε, and the sunlight is AM1.5G. The sphere is far smaller than the wavelength, and a value for a range is a mean over photon energy.", "r²SCAN misplaces the f levels of La, so the transitions from or to them are unreliable.", "The lowest plasmon is taken as the first energy at which ε₁ rises through zero with an ε₂ under 2, or under 5 if that zero is sharp. The strongest peak of energy loss can lie far higher. Over 8 eV ε₁ often grazes zero, so the plasmon can be many eV wide, and another zero could have counted. Its energy hasn't been tested against measurement."], "structure": {"cell": {"a": 4.349, "c": 10.264}, "sites": [["La", "2g", 0, 0.5, 0.2453], ["Ir", "1a", 0, 0, 0], ["Zn", "1b", 0.5, 0.5, 0], ["Zn", "2g", 0, 0.5, 0.6325], ["Ge", "1c", 0.5, 0.5, 0.5], ["Ge", "1d", 0, 0, 0.5], ["Ge", "2g", 0, 0.5, 0.8745]], "relaxed_in": "r²SCAN", "starting_structure": "a calculated one from the Alexandria database"}, "values": {"unscreened_plasma_energy_of_free_electrons_eV": 3.93, "least_unscreened_plasma_energy_over_polarisations_eV": 3.18, "polarisation_of_plasmon_and_onset": "across c", "lowest_plasmon_eV": 14.67, "interband_onset_eV": null, "reflectance_percent": {"450 nm": 53, "550 nm": 58, "633 nm": 60, "650 nm": 60}, "permittivity_at_633_nm": {"ε1": -3.9, "ε2": 23}, "interband_ε2": {"0.5 eV": 76, "0.75 eV": 52, "1 eV": 34, "1.25 eV": 30, "1.5 eV": 28, "2 eV": 23, "3 eV": 12, "5 eV": 9.8}, "plasmonic_quality_−ε1/ε2_at_633_nm": 0.17, "colour_CIELAB": {"L*": 81, "a*": -2, "b*": 5, "C*": 5}, "sunlight_absorbed_by_an_opaque_piece_percent": 39, "daylight_through_a_10_nm_film_percent": 22, "width_of_hyperbolic_range_eV": 0.0, "absorption_of_a_small_sphere_in_water_um2_per_um3": {"400 to 700 nm": 16, "700 to 1350 nm": 4.5}, "mean_interband_ε2_from_800_to_2500_nm": 41}, "ground_state": {"method": "r²SCAN", "program": "dft", "energy_above_hull_meV_per_atom": 97, "magnetic_order": "none"}, "notes_on_the_results": {"notes": ["The free electrons' plasma energy is 3.93 eV (4.3 across c and 3.2 along c). The plasmon is given for light polarised across c, where the crystal conducts best. With the transitions between bands, the lowest plasmon lies at 14.67 eV, where that polarisation's ε₁ rises through zero and ε₂, with the free electrons' part, is 0.52.", "For light polarised across c, the ε₂ of the transitions between bands is already over 1 at 0.3 eV, the lowest energy that is looked at, so no onset is given. A clear window, in which it stays under 1 just above the plasmon, is looked for only where the plasmon lies under 5 eV.", "At 633 nm, by axis, ε is −7.3 + 24i across c and 2.8 + 22i along c. Depending on the polarisation, it reflects 63% across c and 53% along c, a contrast of 10 points.", "The absorption of a small sphere of it in water has no strong, clear peak between 0.5 and 5 eV, but rises to 55 μm² per μm³ by 5 eV. The sphere's plasmon needs ε₁ near −3.5 and a small ε₂.", "From 0.96 eV to 2.49 eV, ε₁ is negative for one polarisation and positive for another, and that is the widest of several such stretches. But to count as hyperbolic it has to be larger in size than ε₂ in both, and no such range is 0.05 eV wide. Within that stretch it comes nearest at 1.10 eV, where ε is −14 + 39i across c and 7.0 + 19i along c."]}, "run_times": {"this_property": ["r²SCAN single point with independent-particle optics (10 atoms, 294 k-points, 147-point k-mesh for the optics, 153 bands, k·p interpolation between the k-points): 2.5 min on 4 vCPUs (Intel Xeon)."]}}